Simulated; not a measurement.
{"formula": "Sc(TeO3)F", "space_group": "Pnna", "property": "point defect", "of": {"defect": "F vacancy"}, "method": {"name": "HSE06 supercell at one k-point, with the atoms held where r²SCAN left them after a search in PBEsol, and corrected for its size", "program": "VASP 6.6.1, with our DFT code for the band gap and the permittivities, and pydefect 0.10.1 for the correction", "known_error": "Seven anion vacancies' levels were 0.5 eV from measured ones on average."}, "notes": ["Charges from +1 to −1 were calculated, in a supercell of 192 atoms whose images lie 11.6 Å apart. There, at one mean-value k-point, away from Γ, VASP relaxed seven defect structures with PBEsol, and then, with r²SCAN, the best at each charge that the defect held. A relaxation stops, often at its first step in the second functional, once it is predicted to gain under 4 meV more in the first or 8 meV in the second, and that gain is counted. One that runs out of steps may have up to 50 meV left. The size correction (after Kumagai and Oba) uses a static permittivity taken as 11.1 to 14.3 by axis. In our DFT code's perturbation theory with r²SCAN a polar vibration is too near zero in frequency to fix the permittivity, and that vibration is taken as real and very soft.", "The remaining notes are on the crystal's structure and ground state.", "The gap in r²SCAN is typically 20 to 30% too narrow, by our tests."], "caution": "Some of these results are doubtful; see the notes after them.", "structure": {"cell": {"a": 5.796, "b": 22.125, "c": 5.538}, "sites": [["Sc", "4c", 0.25, 0, 0.1776], ["Sc", "4d", 0.072, 0.25, 0.25], ["Te", "8e", 0.2067, 0.6076, 0.8046], ["O", "8e", 0.0455, 0.1606, 0.3508], ["O", "8e", 0.0561, 0.5505, 0.5948], ["O", "8e", 0.1367, 0.5608, 0.0749], ["F", "8e", 0.1849, 0.7315, 0.5019]], "relaxed_in": "r²SCAN", "starting_structure": "a measured one from the Crystallography Open Database"}, "values": {"host_band_gap_eV": 4.59, "stable_charges": [1, -1], "further_charges_may_be_stable": true, "transition_levels": [{"charges": "+1/-1", "above_valence_band_eV": 3.43, "below_conduction_band_eV": 1.16}]}, "ground_state": {"method": "r²SCAN", "program": "our DFT code", "energy_above_hull_meV_per_atom": 0, "magnetic_order": "none"}, "notes_on_the_results": {"notes": ["VASP then ran HSE06 on three of the defect's structures and on the perfect cell, with the atoms held. Those are the states that were stable in r²SCAN or might become so, and the hybrid hasn't tested any other charge. The valence-band top is the perfect cell's highest level, moved by r²SCAN's step from its k-point to the true top, and the gap of 4.6 eV is HSE06's by our DFT code. These values leave out spin–orbit coupling, which narrows the ground state's gap by 0.02 eV.", "As the Fermi level rises through the gap, the defect's charge goes from +1 to −1. (+1/−1) lies 3.43 eV above the valence-band top and 1.16 eV below the conduction-band bottom. It takes more than one electron at once (negative U), and there the charge 0 lies 0.34 eV higher.", "Counting from the valence-band top, the study from r²SCAN's energies, in the same gap, has (+1/−1) at 3.24 eV.", "At a charge of +1, its 2 nearest Sc (at first 2.02 to 2.07 Å away) move about 0.25 Å outwards. At a charge of −1, its 2 nearest Sc (at first 2.02 to 2.07 Å away) move about 0.15 Å outwards.", "The study in r²SCAN has these doubts, which the hybrid hasn't tested. With the Fermi level at the conduction-band bottom, O on F's site and a distant vacancy of O together cost 3.6 eV less, so there this vacancy may turn into such a pair.", "HSE06 often makes so wide a gap too narrow, by a few tenths of an eV or, in the widest, by over 2 eV, so levels may lie further from one edge or both than is given, and one just inside the true gap may be missed."]}, "run_times": {"this_property": ["Our DFT code, r²SCAN single point (48 atoms, 18 k-points): 24 s on 4 vCPUs (Intel Xeon).", "Our DFT code, HSE06 single point with band energies (48 atoms, 12 k-points, bands at 1 k-point): 3.4 min on 32 vCPUs (Intel Xeon).", "Our DFT code, r²SCAN single point with band energies (48 atoms, 30 k-points, bands at 4 k-points): 24 s on 16 vCPUs (Intel Xeon).", "Our DFT code, r²SCAN DFPT Γ-point phonons, permittivity and Born charges with their ground state (48 atoms, 18 k-points, further k-points of its own for the field's response): 3.6 min on 16 vCPUs (AMD EPYC).", "pydefect, finite-size charge corrections, 8 runs: 2 to 4 s each on 4 vCPUs, summing to 25 s.", "Its runs, timed or not, include those on the perfect crystal, and the semilocal search for the defect's structures."]}}